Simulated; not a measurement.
{"formula": "Cs2PdCl4", "space_group": "P4/mmm", "property": "dielectric response", "method": {"name": "r²SCAN perturbation theory for the field, and r²SCAN+rVV10 finite displacements for the vibrations, at 0 K", "program": "dft", "known_error": "In our tests against measurements, in r²SCAN, electronic permittivities under 5, in transition metals' compounds, were typically 10% off (4 crystals), and static ones under 20 were 4% off (85, mostly measured at room temperature)."}, "notes": ["The indices and the reflectance, at normal incidence, hold well below the gap and above the vibrations, and the polarisability is by Clausius and Mossotti's relation. A single permittivity is a mean over directions, and the single index and the reflectance follow from the mean electronic permittivity. The principal indices are listed lowest first, and the birefringence is their spread.", "Tensors have x along a and y in the plane of a and b, and a Born tensor is that of the atom at its site's listed position, with a row for each direction of the field.", "The listed frequencies are harmonic, at Γ and transverse, with each degenerate set given once. Stability away from Γ wasn't calculated.", "The remaining notes are on the crystal's structure and ground state.", "In our tests on compounds of Rh, Ir, Pd, Pt or Au with oxygen or a halogen, the gap in r²SCAN+rVV10 was typically 30 to 50% narrower than HSE06's, which may itself be too wide."], "structure": {"cell": {"a": 7.395, "c": 4.604}, "sites": [["Cs", "2e", 0, 0.5, 0.5], ["Pd", "1a", 0, 0, 0], ["Cl", "4j", 0.2218, 0.2218, 0]], "relaxed_in": "r²SCAN+rVV10", "starting_structure": "a measured one from the Crystallography Open Database"}, "values": {"static_permittivity": 4.36, "electronic_permittivity": 2.61, "ionic_permittivity": 1.75, "refractive_index": 1.61, "principal_refractive_indices": [1.54, 1.651, 1.651], "birefringence": 0.111, "reflectance_below_the_gap": 0.055, "electronic_polarisability_Å3_per_formula_unit": 21.0, "static_permittivity_tensor": [[4.6, 0, 0], [0, 4.6, 0], [0, 0, 3.87]], "electronic_permittivity_tensor": [[2.73, 0, 0], [0, 2.73, 0], [0, 0, 2.37]], "born_charges_e": [{"site": "Cs", "mean": 1.28, "tensor": [[0.73, 0, 0], [0, 1.65, 0], [0, 0, 1.45]]}, {"site": "Pd", "mean": 0.78, "tensor": [[1.22, 0, 0], [0, 1.22, 0], [0, 0, -0.09]]}, {"site": "Cl", "mean": -0.83, "tensor": [[-0.9, -0.32, 0], [-0.32, -0.9, 0], [0, 0, -0.7]]}], "infrared_active_frequencies_cm-1": [59, 71, 83, 158, 183, 315], "permittivity_that_each_adds": [0.11, 0.98, 0.37, 0.13, 0.03, 0.12], "other_optical_frequencies_cm-1": [64, 96, 110, 119, 192, 263, 295], "highest_polar_longitudinal_frequency_cm-1": 326}, "measured": ["Measured on Cs2PdCl4 (phase not stated): refractive index 1.716 (middle principal value).", "Measured on Cs2PdCl4 (phase not stated): refractive index 1.556 (least principal value).", "Measured on Cs2PdCl4 (phase not stated): refractive index 1.72 (at 589 nm, in the basal plane)."], "ground_state": {"method": "r²SCAN+rVV10", "program": "dft", "energy_above_hull_meV_per_atom": 8, "magnetic_order": "none"}, "notes_on_the_results": {"notes": ["Of the 1.75 that the ions add to the mean permittivity, 0.98 comes from the vibration at 71 cm⁻¹ (kinetic energy 62% Cs, 20% Pd and 18% Cl) and 0.37 from that at 83 cm⁻¹ (47% Pd and 44% Cs). The lowest vibration that adds 0.1 or more is at 59 cm⁻¹ (83% Cs), and adds 0.11. The polar vibrations' mean frequency, weighted by what each adds and taken over inverse squares, is 78 cm⁻¹.", "The lowest optical vibration's kinetic energy is 83% Cs, and the highest one's 55% Cl and 45% Pd.", "The structure's symmetry forbids piezoelectricity.", "The remaining notes are on the crystal's structure and ground state.", "The crystal's relaxation began in space group Cmcm with 14 atoms in the primitive cell, and ended within 0.03 Å of the higher symmetry of space group P4/mmm."]}, "run_times": {"this_property": ["r²SCAN+rVV10 finite-difference Γ-point phonons with their ground state (7 atoms, 54 k-points): 16 s on 16 vCPUs (Intel Xeon).", "r²SCAN DFPT permittivity and Born charges with their ground state (7 atoms, 54 k-points, further k-points of its own for the field's response): 10 s on 4 vCPUs (AMD EPYC).", "Together these used 4.9 vCPU-minutes."]}}